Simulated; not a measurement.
{"formula": "PaVO4", "space_group": "Cmmm", "property": "relaxed structure and formation energy", "method": {"name": "r²SCAN", "program": "dft", "known_error": "On compounds of Pa to Cm in our tests, with or without rVV10, it missed over 50 measured formation enthalpies by 0.07 to 0.08 eV per atom and 147 volumes by 2.2% on average. Its competing phases and elements may have used any of our builds. Put on one zero, their energies agreed within 0.13 meV per atom in nine of ten, but about one magnetic run in fifty ended in another state."}, "notes": ["A learned potential took the relaxation's first steps, and DFT finished it. No distortion of lower symmetry was looked for, except any that an order of spins or orbitals brings, so the crystal may be unstable against one.", "The values with spin–orbit coupling rest on a further run, with no atom moved and the spins started along c. All the others leave it out. With Pa to Cm we haven't tested the coupling's effect on the formation energy against measurement, and it can differ much between functionals and between programs.", "The hull is built from a list of measured and predicted phases of these elements, in the same method. Most of those were relaxed by a learned potential and then loosely by DFT, which in a few left the potential's cell as it was.", "In our tests the cohesive energies of 22 transition metals missed by 0.4 eV per atom on average, and a compound carries its elements' errors in proportion.", "In our tests the cohesive energies of Th to Cm missed by up to 1 eV per atom.", "A label such as O1 counts that element's sites, in the structure's order.", "The formation energy is relative to tetragonal Pa, bcc V and O₂ molecules.", "Few compounds of Pa have been made, so a missing competing phase is likelier than usual.", "Protactinium has no stable isotope, so this crystal is radioactive.", "r²SCAN can choose the wrong magnetic order, or give one to a crystal that really has none."], "caution": "Some of these results are doubtful; see the notes after them.", "values": {"formation_energy_eV_per_atom": -3.241, "energy_above_hull_meV_per_atom": 130, "cohesive_energy_eV_per_atom": 6.98, "band_gap_eV": 0.29, "gap_is_direct": true, "least_direct_gap_eV": 0.29, "density_g_per_cm3": 7.46, "volume_Å3_per_atom": 12.84, "magnetic_order": "ferromagnetic", "kind_of_order_is_decided_in_this_method": true, "net_moment_μB_per_formula_unit": 2.0, "formation_energy_with_spin_orbit_eV_per_atom": -3.259, "band_gap_with_spin_orbit_eV": 0.29, "dimensions_of_bonding": 3, "is_polar": false, "nearest_neighbours_Å": {"V–O": 1.94, "Pa–O": 2.11}, "neighbours": {"Pa": "6 O (2 at 2.11 and 4 at 2.21 Å) [PaO₆ octahedron, angles 76 to 104°]", "V": "6 O (2 at 1.94 and 4 at 2.14 Å) [VO₆ octahedron, uneven bonds, angles 71 to 109°]", "O1": "1 V at 1.94 Å and 2 Pa at 2.21 Å", "O2": "1 Pa at 2.11 Å and 2 V at 2.14 Å"}, "shortest_distances_of_other_pairs_Å": {"Pa–Pa": 3.49, "V–V": 3.49, "Pa–V": 3.73}, "lowest_mixture_of_other_formulas": [{"formula": "Pa2O5", "space_group": "R-3m", "share_of_atoms": 0.583, "formation_energy_eV_per_atom": -3.848, "structure_is_from": "our own calculations"}, {"formula": "V2O3", "space_group": "C2/c", "share_of_atoms": 0.417, "formation_energy_eV_per_atom": -2.653, "structure_is_from": "the Materials Project"}], "energy_above_that_mixture_meV_per_atom": 109}, "structure": {"cell": {"a": 6.592, "b": 6.694, "c": 3.492}, "sites": [["Pa", "2a", 0, 0, 0], ["V", "2c", 0.5, 0, 0.5], ["O", "4h", 0.2055, 0, 0.5], ["O", "4i", 0, 0.3146, 0]], "relaxed_in": "r²SCAN", "before_relaxation": {"source": "a calculated one from the Alexandria database", "space_group": "Cmmm", "cell": {"a": 6.712, "b": 6.788, "c": 3.505}, "sites": [["Pa", "2a", 0, 0, 0], ["V", "2c", 0.5, 0, 0.5], ["O", "4h", 0.2021, 0, 0.5], ["O", "4i", 0, 0.3125, 0]]}}, "notes_on_the_results": {"notes": ["Through its 6 O, Pa shares edges with 2 Pa, and corners with 8 V. Through its 6 O, V shares edges with 2 V, and corners with 8 Pa.", "The crystal lies 130 meV per atom above another structure of this formula, one from our own calculations in space group P2/c. That structure has a formation energy of −3.371 eV per atom and 11.7 Å³ per atom, and is listed with 12 atoms in its primitive cell. On its own mesh of k-points, that structure's gap is 0.7 eV in r²SCAN (a full calculation may find another magnetic order, and a gap that differs by about 1 eV).", "The relaxed crystal is itself among the listed phases, one from Alexandria.", "The band gap is direct, at the zone-boundary point k = (0, 1, 0.5). Both edges of the gap belong to the majority spin. Here k is in the reciprocal axes of the conventional cell.", "Spin–orbit coupling changes the gap by at most a third, and on average narrows the direct gaps by under a third of the least one, so the bands are taken not to be inverted by it.", "Without a U, the gap in r²SCAN of a compound with moments on an open d shell can be several times too narrow."]}, "run_times": {"relaxation_and_ground_state": ["The learned potential PET-OMat, first guess at the structure, which DFT may not use (6 atoms): 11 s on 4 vCPUs (Intel Xeon).", "r²SCAN single point, 13 runs: from 8 s (6 atoms, 216 k-points, light settings) to 18 s (12 atoms, 126 k-points, spin-polarised, light settings) on 4 vCPUs (Intel Xeon), summing to 2.5 min.", "r²SCAN single point, 7 runs (spin-polarised): from 7 s (12 atoms, 160 k-points, light settings) to 26 s (24 atoms, 96 k-points, light settings) on 16 vCPUs (Intel Xeon), summing to 2.1 min.", "r²SCAN relaxation (6 atoms, 216 k-points, spin-polarised, 7 steps): 21 s on 4 vCPUs (Intel Xeon).", "r²SCAN single point with band energies (6 atoms, 512 k-points, bands at 241 k-points, spin-polarised): 13 s on 16 vCPUs (Intel Xeon).", "r²SCAN single point with band energies, 2 runs (6 atoms, spin-polarised): 9 s (144 k-points, bands at 15 k-points) and 31 s (512 k-points, bands at 4 k-points) on 4 vCPUs (Intel Xeon).", "r²SCAN+SOC single point with band energies (6 atoms, 144 k-points, bands at 15 k-points): 18 s on 4 vCPUs (Intel Xeon).", "r²SCAN+SOC single point with band energies (6 atoms, 144 k-points, with a search for the band edges over many further k-points): 10 s on 16 vCPUs (Intel Xeon).", "Together these used 56 vCPU-minutes."]}}